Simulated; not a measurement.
{"formula": "MgCr2V2S8", "space_group": "Imm2", "property": "effective masses", "method": {"name": "r²SCAN without spin–orbit coupling or phonons, as the bare bands' conductivity masses, averaged over each edge's carriers at 300 K", "program": "The DFT code and BoltzTraP2 26.3.1", "known_error": "We have no test on magnets or on bands as narrow as its electrons' and holes', whose masses depend strongly on the functional, and whose real carriers often hop as small polarons."}, "notes": ["A carrier's mass is the harmonic mean over directions.", "The distance to the next band is the least at one k-point, among the states within 0.1 eV of the edge.", "A density-of-states mass is that of one band with both spins which would hold as many carriers.", "The moments are held in their order, which a real crystal may have lost at 300 K. Another order, even of nearly the same energy, can halve or double a heavy mass.", "Coordinates of k are in the reciprocal axes of the conventional cell.", "The remaining notes are on the crystal's structure and ground state.", "r²SCAN can choose the wrong magnetic order, or give one to a crystal that really has none."], "caution": "Some of these results are doubtful; see the notes after them.", "structure": {"cell": {"a": 6.93, "b": 7.131, "c": 9.887}, "sites": [["Mg", "2a", 0, 0, 0], ["Cr", "4d", 0, 0.2447, 0.3695], ["V", "4c", 0.217, 0, 0.6018], ["S", "4c", 0.2405, 0, 0.3719], ["S", "4c", 0.2734, 0, 0.853], ["S", "4d", 0, 0.2437, 0.6154], ["S", "4d", 0, 0.2818, 0.1286]], "relaxed_in": "r²SCAN", "starting_structure": "a calculated one from the Materials Project"}, "values": {"electron_mass_mₑ": 3.5, "electron_masses_by_direction_mₑ": {"along a": 2.3, "along c": 3.1, "along b": 8.9}, "electron_density_of_states_mass_mₑ": 4.7, "effective_density_of_conduction_states_at_300_K_per_cm3": 2.6e+20, "conduction_bottom_at": "zone-boundary point k = (0.5, 0.5, 0)", "distance_to_the_next_conduction_band_of_its_spin_eV": 0.0, "distance_to_the_conduction_bottom_of_the_other_spin_eV": 0.38, "hole_mass_mₑ": 3.7, "hole_masses_by_direction_mₑ": {"along b": 2.9, "along a": 3.8, "along c": 4.8}, "hole_density_of_states_mass_mₑ": 2.7, "effective_density_of_valence_states_at_300_K_per_cm3": 1.1e+20, "valence_top_at": "zone-boundary point k = (0.5, 0.5, 0.5)", "distance_to_the_next_valence_band_of_its_spin_eV": 0.39, "distance_to_the_valence_top_of_the_other_spin_eV": 0.44}, "ground_state": {"method": "r²SCAN", "program": "dft", "energy_above_hull_meV_per_atom": 45, "magnetic_order": "ferromagnetic"}, "notes_on_the_results": {"notes": ["HSE06 puts the conduction bottom at Γ, so the electrons' masses may differ from these.", "The gap of these bands, 0.24 eV, is well under HSE06's, 0.75, but HSE06 can overstate the gaps of such compounds, so either may be the nearer.", "The real crystal may be a metal, without these band edges.", "The remaining notes are on the crystal's structure and ground state.", "Calculated moments can open a gap as narrow as this crystal's in one that is really a metal, as r²SCAN's do in TaSe₂, though a real gap may also be wider."]}, "run_times": {"this_property": ["r²SCAN single point with band energies, 5 runs (13 atoms, 180 k-points, spin-polarised): from 21 s (bands at 46 k-points) to 65 s (bands at 320 k-points) on 16 vCPUs (AMD EPYC), summing to 4.2 min.", "BoltzTraP2, band interpolation and Boltzmann transport (13 atoms, 7 bands, 536 irreducible k-points): 6 s on 4 vCPUs (AMD EPYC).", "Together these used 68 vCPU-minutes."]}}